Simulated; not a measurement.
{"material": "amorphous SiO₂/largely crystalline HfO₂ with an oxide layer of 50% Ba and 50% Ga", "family": "dipole layers between amorphous silica and largely crystalline hafnia", "design": {"dopant": "Ga", "codopant": "Ba", "share": 50}, "added_cations_1e14_per_cm2": {"Ba": 3.63, "Ga": 3.63}, "method": "Learned potentials made this structure. NEP89 quenched the two films, and PET-MAD relaxed them, and then, with every mass set to 25 u, melted the middle of the stack at 5000 K, held it at 3200 K for 4.5 ps, cooled it to 1400 K in 9 ps and then to 100 K, and relaxed it. r²SCAN at 500 eV (PAW, Γ point, dipole correction) then relaxed it for up to 12 steps, towards 0.12 eV/Å. Atoms tagged 0 stayed where the potentials put them, and those tagged 2 moved as one body. The undoped stacks' and crystalline oxides' values were calculated beforehand in the DFT code, with the same PAW files. A threshold shift is the vacuum step of a blank, which is the same stack with a layer of HfO₂, less this stack's.", "check_against_measurements": "This method missed its check: for six elements, differences between mean shifts were 0.32 V off, where 0.25 was allowed and predicting no change gives 0.44. That supports a large change's direction, and not its size. The other quantities are unchecked. No measured shift was compared for Ba. No measured shift was compared for Ga.", "limits": "There is no silicon channel, gate metal or fixed charge, and the layer was put at the interface by hand. The potentials have no explicit long-range electrostatics. PET-MAD's energies favour large dipoles more than r²SCAN's do, so it probably exaggerates differences between layers. The slab's free faces can set its gap. The melt's height is fixed by an assumed volume for each oxide, which the added thickness mostly repeats.", "note": "This is one small glass. Its step scatters from glass to glass by 0.6 to 1.2 V, depending on the layer, so only the mean of many is a prediction. A state's shares are as the DFT code divides it among the atoms, and another division would give other shares.", "zero_of_the_shifts": "The blank only adds HfO₂ to HfO₂, which should shift nothing, yet its vacuum step lies 0.26 ± 0.05 V from that of the stack with no layer, for an unknown cause. So the zero of these shifts is unsure by about that much, and those from the blank were mostly more negative than the measured ones.", "threshold_shift_of_all_cells_V": {"mean": -0.695, "standard_error": 0.082, "cells": 128, "mean_from_the_stack_with_no_layer": -0.43}, "r2SCAN": {"vacuum_step_hafnia_less_silica_eV": -1.231, "slab_gap_eV": 4.149, "highest_filled_state_shares": {"Si": 0.04, "O": 0.9, "Hf": 0.0, "Ba": 0.06, "Ga": 0.0}, "lowest_empty_state_shares": {"Si": 0.01, "O": 0.57, "Hf": 0.16, "Ba": 0.13, "Ga": 0.13}, "threshold_shift_V": -0.173, "largest_force_left_eV_per_angstrom": 0.115, "dopants": {"Ba": {"effective_coordination_number": 4.79, "oxygen_bond_angstrom": 2.648, "share_of_its_oxygens_on_Si": 0.62, "share_of_its_oxygens_on_Hf": 0.44}, "Ga": {"effective_coordination_number": 4.35, "oxygen_bond_angstrom": 1.896, "share_of_its_oxygens_on_Si": 0.12, "share_of_its_oxygens_on_Hf": 0.81}}, "Si_O_Si_bridges": 44, "oxygens_on_one_Si": 8, "O_O_bonds": 0}, "structure_from_the_learned_potentials": {"cell_angstrom": [10.5, 10.5, 29.0], "elements": "Si O Si O O Si Si O Si O O O O Si O Si O O O O Si O Si O O Si Si Si O O O O Si O O Si O O O Si O O O Si O Si O O O O O O O Si Si O O O O O O O Si Si Si O Si O O Si O O O Hf O O O Hf Hf O Hf O O O O O O O O O O Hf O O O Hf O O O Hf O O O O O Hf O O O Hf O Hf O Hf Hf O Hf O O O O O Hf Hf O Hf Hf O O O Hf O Hf Hf O O Hf O O O Hf O Hf Hf Ba O O O O Ba Ga Ga Ga O O O Ga Ba O O Ba O", "tags": "000011000110111111111010000111101010110101001101010011001110000000001100122111212212122122211111112122112221221221221211122211112212211221222111111111111111111111", "positions_angstrom": [[4.75, 7.036, 8.577], [2.42, 5.132, 5.831], [0.911, 1.338, 6.096], [9.968, 1.146, 5.327], [8.381, 1.424, 11.955], [7.186, 5.531, 9.202], [4.015, 5.354, 6.209], [6.361, 6.863, 8.787], [9.177, 10.267, 5.76], [10.207, 7.495, 9.752], [5.757, 0.586, 11.741], [8.077, 5.046, 7.93], [2.658, 1.33, 13.963], [4.292, 0.609, 10.949], [6.095, 4.627, 10.021], [3.039, 0.076, 14.96], [2.616, 4.268, 10.304], [9.816, 6.322, 12.22], [4.58, 0.657, 9.348], [1.98, 8.858, 9.479], [1.576, 4.844, 9.244], [4.184, 5.686, 7.818], [3.002, 8.333, 10.668], [8.884, 2.545, 8.042], [4.571, 6.675, 5.42], [6.017, 2.934, 6.184], [1.333, 4.062, 6.424], [6.939, 1.676, 11.329], [2.337, 7.403, 11.722], [6.464, 5.733, 12.503], [3.586, 9.723, 11.332], [9.097, 10.41, 7.4], [1.238, 2.026, 13.473], [2.568, 8.235, 5.44], [3.472, 1.934, 11.285], [8.727, 3.839, 7.068], [9.28, 9.527, 11.678], [7.003, 1.444, 9.709], [7.56, 3.459, 5.979], [9.809, 6.148, 10.645], [10.188, 4.301, 6.431], [6.538, 3.078, 11.993], [1.618, 2.688, 5.59], [0.97, 7.788, 8.792], [1.813, 6.375, 8.767], [9.662, 0.544, 11.453], [4.386, 8.223, 7.516], [0.435, 1.036, 12.406], [6.209, 0.022, 7.436], [9.888, 0.864, 9.858], [0.701, 8.116, 7.258], [10.209, 9.089, 5.239], [1.796, 3.34, 12.662], [3.03, 3.464, 11.62], [6.171, 10.5, 5.806], [0.667, 1.459, 7.696], [8.223, 6.025, 10.311], [4.314, 4.271, 12.176], [4.301, 7.545, 10.03], [5.818, 1.536, 5.344], [7.659, 10.104, 5.23], [1.819, 3.884, 7.946], [4.148, 8.184, 5.894], [5.887, 1.155, 8.545], [1.2, 8.951, 5.954], [4.926, 4.071, 5.791], [9.696, 1.158, 8.286], [5.078, 9.391, 5.304], [0.096, 4.879, 9.946], [5.858, 4.536, 11.673], [1.77, 10.483, 5.966], [5.759, 2.565, 7.754], [6.448, 7.662, 19.958], [4.343, 2.474, 23.346], [0.343, 9.477, 21.758], [6.882, 4.168, 20.052], [4.328, 4.202, 19.921], [5.656, 9.657, 19.646], [7.009, 7.724, 22.243], [4.096, 9.054, 18.524], [4.346, 5.972, 23.345], [3.2, 0.724, 23.768], [9.519, 4.119, 19.66], [5.642, 7.722, 23.715], [1.932, 7.49, 16.562], [0.345, 5.976, 21.757], [5.593, 9.476, 21.759], [1.554, 4.011, 20.126], [0.39, 4.223, 23.712], [8.119, 2.474, 21.954], [8.121, 5.974, 21.952], [2.678, 4.29, 18.533], [3.793, 6.119, 18.479], [9.446, 0.592, 19.324], [6.32, 5.119, 17.668], [5.605, 5.71, 19.449], [6.677, 0.638, 15.967], [1.477, 0.738, 20.096], [8.449, 4.224, 23.765], [10.205, 6.092, 19.801], [5.59, 2.475, 21.759], [3.201, 7.725, 23.767], [4.422, 9.923, 14.451], [9.32, 7.907, 20.359], [0.34, 2.473, 21.755], [9.595, 2.473, 23.342], [3.199, 4.224, 23.77], [3.948, 2.689, 18.047], [5.641, 4.223, 23.715], [9.598, 9.473, 23.346], [6.75, 0.813, 20.146], [9.594, 5.973, 23.343], [0.393, 0.725, 23.714], [8.123, 4.192, 18.114], [1.758, 4.224, 22.242], [2.871, 9.475, 21.955], [2.816, 0.828, 18.35], [5.594, 5.973, 21.758], [1.51, 7.826, 20.098], [7.199, 9.477, 18.243], [1.396, 2.377, 18.039], [8.452, 0.726, 23.77], [4.345, 9.474, 23.344], [7.008, 0.724, 22.244], [10.217, 7.302, 15.434], [0.136, 9.48, 19.682], [0.309, 9.01, 16.361], [6.836, 2.454, 17.964], [2.868, 2.475, 21.957], [2.872, 5.973, 21.955], [5.5, 2.503, 19.585], [5.641, 0.726, 23.717], [1.758, 0.723, 22.24], [2.611, 7.73, 18.362], [9.585, 4.733, 16.503], [8.12, 9.474, 21.962], [1.76, 7.724, 22.241], [7.055, 8.439, 14.18], [8.451, 7.721, 23.769], [0.392, 7.725, 23.714], [7.007, 4.224, 22.241], [9.38, 2.478, 17.596], [8.126, 0.73, 17.482], [0.054, 2.341, 19.58], [6.954, 8.242, 11.626], [9.838, 8.432, 18.067], [1.504, 9.695, 18.031], [4.312, 0.791, 19.688], [0.334, 2.436, 14.736], [5.045, 2.69, 15.764], [6.174, 9.743, 14.939], [0.292, 3.183, 16.4], [0.672, 5.986, 16.474], [1.689, 9.711, 15.024], [1.077, 5.944, 18.386], [1.786, 4.422, 16.478], [8.13, 7.972, 18.872], [0.608, 8.393, 12.995], [8.491, 6.171, 18.638], [3.358, 0.721, 16.42], [8.194, 6.058, 14.388], [9.438, 10.444, 16.266]]}, "structure_after_r2SCAN": {"cell_angstrom": [10.5, 10.5, 29.0], "elements": "Si O Si O O Si Si O Si O O O O Si O Si O O O O Si O Si O O Si Si Si O O O O Si O O Si O O O Si O O O Si O Si O O O O O O O Si Si O O O O O O O Si Si Si O Si O O Si O O O Hf O O O Hf Hf O Hf O O O O O O O O O O Hf O O O Hf O O O Hf O O O O O Hf O O O Hf O Hf O Hf Hf O Hf O O O O O Hf Hf O Hf Hf O O O Hf O Hf Hf O O Hf O O O Hf O Hf Hf Ba O O O O Ba Ga Ga Ga O O O Ga Ba O O Ba O", "tags": "000011000110111111111010000111101010110101001101010011001110000000001100122111212212122122211111112122112221221221221211122211112212211221222111111111111111111111", "positions_angstrom": [[4.75, 7.036, 8.577], [2.42, 5.132, 5.831], [0.911, 1.338, 6.096], [9.968, 1.146, 5.327], [8.373, 1.381, 11.964], [7.168, 5.517, 9.188], [4.015, 5.354, 6.209], [6.361, 6.863, 8.787], [9.177, 10.267, 5.76], [10.201, 7.47, 9.74], [5.732, 0.61, 11.753], [8.077, 5.046, 7.93], [2.669, 1.17, 13.89], [4.279, 0.594, 10.939], [6.063, 4.61, 9.983], [3.028, -0.096, 14.884], [2.57, 4.27, 10.327], [9.814, 6.232, 12.188], [4.593, 0.622, 9.344], [1.975, 8.86, 9.478], [1.56, 4.841, 9.237], [4.184, 5.686, 7.818], [2.998, 8.327, 10.664], [8.884, 2.545, 8.042], [4.571, 6.675, 5.42], [6.017, 2.934, 6.184], [1.333, 4.062, 6.424], [6.941, 1.661, 11.327], [2.332, 7.363, 11.681], [6.416, 5.725, 12.447], [3.586, 9.708, 11.334], [9.097, 10.41, 7.4], [1.25, 1.888, 13.431], [2.568, 8.235, 5.44], [3.434, 1.91, 11.229], [8.727, 3.839, 7.068], [9.218, 9.47, 11.623], [7.005, 1.431, 9.708], [7.56, 3.459, 5.979], [9.785, 6.112, 10.608], [10.188, 4.301, 6.431], [6.576, 3.088, 11.958], [1.618, 2.688, 5.59], [0.97, 7.788, 8.792], [1.813, 6.373, 8.77], [9.631, 0.482, 11.432], [4.386, 8.223, 7.516], [0.441, 0.926, 12.351], [6.209, 0.022, 7.436], [9.866, 0.842, 9.85], [0.701, 8.116, 7.258], [10.209, 9.089, 5.239], [1.786, 3.245, 12.672], [2.997, 3.426, 11.611], [6.171, 10.5, 5.806], [0.667, 1.459, 7.696], [8.198, 6.01, 10.299], [4.304, 4.203, 12.156], [4.305, 7.558, 10.021], [5.818, 1.536, 5.344], [7.659, 10.104, 5.23], [1.819, 3.884, 7.946], [4.148, 8.184, 5.894], [5.887, 1.155, 8.545], [1.2, 8.951, 5.954], [4.926, 4.071, 5.791], [9.696, 1.158, 8.286], [5.078, 9.391, 5.304], [0.06, 4.854, 9.889], [5.83, 4.51, 11.634], [1.77, 10.483, 5.966], [5.759, 2.565, 7.754], [6.448, 7.45, 19.87], [4.353, 2.256, 23.25], [0.353, 9.26, 21.662], [6.886, 3.96, 19.956], [4.336, 4.008, 19.826], [5.653, 9.451, 19.559], [7.019, 7.506, 22.148], [4.072, 8.891, 18.434], [4.356, 5.755, 23.249], [3.21, 0.507, 23.672], [9.534, 3.911, 19.57], [5.652, 7.505, 23.62], [1.938, 7.282, 16.468], [0.355, 5.758, 21.662], [5.603, 9.259, 21.664], [1.571, 3.785, 20.029], [0.4, 4.006, 23.617], [8.129, 2.256, 21.859], [8.131, 5.757, 21.857], [2.694, 4.103, 18.45], [3.803, 5.941, 18.415], [9.455, 0.379, 19.241], [6.317, 4.888, 17.557], [5.618, 5.507, 19.341], [6.648, 0.451, 15.914], [1.487, 0.521, 20.005], [8.459, 4.006, 23.67], [10.212, 5.894, 19.708], [5.6, 2.258, 21.663], [3.211, 7.507, 23.671], [4.4, 9.718, 14.377], [9.309, 7.696, 20.278], [0.35, 2.255, 21.659], [9.605, 2.255, 23.247], [3.209, 4.007, 23.675], [3.942, 2.468, 17.991], [5.651, 4.005, 23.619], [9.608, 9.255, 23.25], [6.759, 0.595, 20.038], [9.604, 5.755, 23.247], [0.403, 0.507, 23.619], [8.13, 3.983, 18.029], [1.768, 4.007, 22.146], [2.881, 9.257, 21.86], [2.828, 0.603, 18.278], [5.604, 5.756, 21.662], [1.51, 7.608, 20.005], [7.199, 9.257, 18.155], [1.388, 2.157, 17.943], [8.462, 0.508, 23.674], [4.355, 9.257, 23.249], [7.018, 0.506, 22.149], [10.22, 7.112, 15.346], [0.13, 9.265, 19.597], [0.289, 8.816, 16.289], [6.835, 2.245, 17.888], [2.878, 2.257, 21.861], [2.882, 5.755, 21.86], [5.496, 2.297, 19.502], [5.651, 0.508, 23.621], [1.768, 0.506, 22.145], [2.609, 7.538, 18.264], [9.61, 4.534, 16.43], [8.13, 9.257, 21.866], [1.77, 7.506, 22.146], [7.058, 8.277, 14.144], [8.461, 7.504, 23.674], [0.402, 7.508, 23.618], [7.017, 4.006, 22.146], [9.37, 2.271, 17.511], [8.111, 0.526, 17.419], [0.063, 2.132, 19.498], [6.881, 8.203, 11.585], [9.844, 8.192, 17.989], [1.491, 9.482, 17.939], [4.318, 0.586, 19.624], [0.333, 2.228, 14.698], [5.06, 2.522, 15.737], [6.15, 9.566, 14.883], [0.31, 2.984, 16.353], [0.697, 5.786, 16.365], [1.67, 9.555, 14.962], [1.086, 5.73, 18.296], [1.816, 4.217, 16.395], [8.13, 7.756, 18.778], [0.553, 8.305, 12.933], [8.478, 5.954, 18.558], [3.366, 0.533, 16.342], [8.192, 5.903, 14.324], [9.409, 10.23, 16.199]]}, "run_times": ["melt and quench of 2 cells with the learned potential PET-MAD, 64 runs (162 atoms): 2,363 to 5,085 s each on 4 vCPUs (AMD EPYC, Intel Xeon).", "r²SCAN relaxation, 128 runs (162 atoms): 105 to 721 s each on 16 vCPUs (AMD EPYC, Intel Xeon).", "HSE06 single point, 4 runs (162 atoms): 420 to 1,134 s each on 16 vCPUs (AMD EPYC, Intel Xeon)."]}